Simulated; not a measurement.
{"formula": "KMgUCl6", "space_group": "P-31c", "property": "effective masses", "method": {"name": "r²SCAN+U without spin–orbit coupling or phonons, as the bare bands' conductivity masses, averaged over each edge's carriers at 300 K", "program": "The DFT code and BoltzTraP2 26.3.1"}, "notes": ["A carrier's mass is the harmonic mean over directions.", "The distance to the next band is the least at one k-point, among the states within 0.1 eV of the edge.", "A density-of-states mass is that of one band with both spins which would hold as many carriers.", "Spin–orbit coupling splits a degenerate valence top, and can make the holes' density-of-states mass lighter.", "The moments are held in their order, which a real crystal may have lost at 300 K. Another order, even of nearly the same energy, can halve or double a heavy mass.", "Values are capped at 50 mₑ. A heavier mass is only rough, and the interpolation's noise can make it far too light.", "These masses can depend strongly on the U, and with the same U two codes differed by a quarter in one of our tests. Real carriers in such a crystal may hop as small polarons, which are left out.", "In reality an actinide's 5f bands are much changed by spin–orbit coupling and by correlation, which are left out, so the figures for any edge that is made of them are only a rough guide.", "Coordinates of k are in the reciprocal axes of the conventional cell.", "The remaining notes are on the crystal's structure and ground state.", "The ground state's moments on uranium are the spins alone, without the orbital moments that spin–orbit coupling brings. The real moments on uranium, and their order, may be quite different, or they may vanish.", "In our tests on UO₂, CeO₂ and CeF₃, the gap in r²SCAN+U was about 1 to 3 eV too narrow (against the measured gaps in Chen and Kaltsoyannis, J. Phys. Chem. C 126, 11426, 2022; Lukens et al., Chemical Science, 2023; and Itoh et al., Journal of Luminescence, 2009).", "With spin–orbit coupling a gap in r²SCAN+U is usually too narrow, so it needn't be nearer the real one than the gap without.", "r²SCAN+U can choose the wrong magnetic order, or give one to a crystal that really has none."], "caution": "Some of these results are doubtful; see the notes after them.", "structure": {"cell": {"a": 6.92, "c": 13.334}, "sites": [["K", "2b", 0, 0, 0], ["Mg", "2c", "1/3", "2/3", 0.25], ["U", "2d", "2/3", "1/3", 0.25], ["Cl", "12i", 0.0279, 0.3806, 0.1396]], "relaxed_in": "r²SCAN+U (U = 1 eV on uranium)", "starting_structure": "a calculated one from the Alexandria database"}, "values": {"electron_mass_mₑ": 11, "electron_masses_by_direction_mₑ": {"in the ab plane": 7.4, "along c": "over 50"}, "electron_density_of_states_mass_mₑ": 10, "effective_density_of_conduction_states_at_300_K_per_cm3": 7.9e+20, "conduction_bottom_at": "near k = (0.67, −0.33, 0.11)", "distance_to_the_next_conduction_band_of_its_spin_eV": 0.0, "distance_to_the_conduction_bottom_of_the_other_spin_eV": 0.41, "hole_mass_mₑ": "over 50", "hole_masses_by_direction_mₑ": {"in the ab plane": "over 50", "along c": "over 50"}, "hole_density_of_states_mass_mₑ": 39, "effective_density_of_valence_states_at_300_K_per_cm3": 6.2e+21, "valence_top_at": "near k = (0.67, −0.33, 0.11)", "distance_to_the_next_valence_band_of_its_spin_eV": 0.0, "distance_to_the_valence_top_of_the_other_spin_eV": "over 3"}, "ground_state": {"method": "r²SCAN+U", "program": "dft", "energy_above_hull_meV_per_atom": 39, "magnetic_order": "ferromagnetic", "kind_of_order_is_decided_in_this_method": false}, "notes_on_the_results": {"notes": ["Electrons, whose edge lies at a point near k = (0.67, −0.33, 0.11): 7.40 mₑ in the ab plane and 240 along c, with a harmonic mean of 10.9. Their density-of-states mass, that of one band with both spins which would hold as many carriers as all their valleys do, is 9.97 mₑ. Two bands of one spin meet at the edge, to within 5 meV. The other spin's edge lies about 0.41 eV higher.", "Holes, whose edge lies at a point near k = (0.67, −0.33, 0.11): 770 mₑ in the ab plane and 2200 along c, with a harmonic mean of 980. Their density-of-states mass, that of one band with both spins which would hold as many carriers as all their valleys do, is 39.4 mₑ. Two bands of one spin meet at the edge, to within 5 meV. The other spin's edge lies about 3.23 eV lower.", "HSE06 puts the conduction bottom at Γ, so the electrons' masses may differ from these.", "HSE06 puts the valence top at Γ, so the holes' masses may differ from these.", "The remaining notes are on the crystal's structure and ground state.", "The magnetic order is undecided, since the lowest states are too close to rank with confidence."], "on_the_method": {"known_error": "We have no test on magnets or on bands as narrow as its electrons' and holes', whose masses depend strongly on the functional and the U, and whose real carriers often hop as small polarons."}}, "run_times": {"this_property": ["r²SCAN+U single point with band energies, 6 runs (18 atoms, 75 k-points, spin-polarised): from 20 s (bands at 2 k-points) to 4.8 min (bands at 320 k-points) on 16 vCPUs, summing to 10 min.", "BoltzTraP2, band interpolation and Boltzmann transport (18 atoms, 18 bands, 92 irreducible k-points): 5 s on 4 vCPUs (AMD EPYC).", "Together these used 2.8 vCPU-hours."]}}